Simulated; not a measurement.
{"formula": "Zr2TiNi3PdAs4", "space_group": "Pm", "property": "orbital make-up of the electronic states", "method": {"name": "r²SCAN, with Löwdin's projections of the states", "program": "our DFT code", "known_error": "In our tests on 61 crystals, our DFT code and VASP agreed within 0.05 eV on a centre and 1 point on a share nine times in ten, but another choice of orbitals often changes a share by 10 to 60% of itself, and typically moves a centre by 0.1 eV, or by 0.3 for an early metal's d and 0.7 for a metal's p."}, "notes": ["Our DFT code projects the states on free atoms' orbitals, made orthogonal by Löwdin's method, and our own script averages over energy, so counts and shares are approximate.", "A shell's centre is the mean energy of the middle 80% of its filled states, over all its element's atoms, and its marks are the means around their 10% and 90% points. Its count includes its share of the bonds, so a formally empty shell has one too.", "Energies are from the Fermi level, and states are counted down to −12 eV, or −17 for Zr 4d, Ti 3d, As 4s and As 4p. A shell may have gaps between its marks, so its centre is a mean and needn't be a level. Weight in a distant band can pull a mark far out, and the centre too.", "Densities of states are of both spins, and are converged to about 5%, except beside narrow peaks and in dips. Those at the Fermi level are averaged over about 0.1 eV, so beside a steep edge they take in its tail.", "The rest of the states lies in shells that aren't named, such as most elements' outer s, or in no orbital, as between the atoms. Most metals' empty p shells aren't projected on, so their neighbours' counts and shares take in part of that weight."], "values": {"filled_shells": {"Zr 4d": {"electrons_per_atom": 3.2, "centre_eV": -3.0, "lower_mark_eV": -7.8, "upper_mark_eV": -0.7}, "Ti 3d": {"electrons_per_atom": 2.9, "centre_eV": -2.25, "lower_mark_eV": -5.9, "upper_mark_eV": -0.5}, "Ni 3d": {"electrons_per_atom": 8.9, "centre_eV": -2.2, "lower_mark_eV": -4.0, "upper_mark_eV": -1.0}, "Pd 4d": {"electrons_per_atom": 9.1, "centre_eV": -4.18, "lower_mark_eV": -5.8, "upper_mark_eV": -2.0}, "As 4s": {"electrons_per_atom": 1.6, "centre_eV": -12.17, "lower_mark_eV": -13.0, "upper_mark_eV": -8.3}, "As 4p": {"electrons_per_atom": 3.8, "centre_eV": -4.32, "lower_mark_eV": -6.4, "upper_mark_eV": -1.4}}, "states_at_the_fermi_level_per_eV_per_atom": 0.21, "mean_states_per_eV_per_atom_in_ranges_from_the_fermi_level": {"−1.5 to 0 eV": 0.67, "−0.3 to 0 eV": 0.19, "0 to 0.3 eV": 0.6, "0 to 1.5 eV": 0.63}, "shares_at_the_fermi_level_percent": {"Zr 4d": 29, "Ni 3d": 26, "Ti 3d": 24, "As 4p": 12, "Pd 4d": 4, "As 4s": 1, "the rest": 5}, "states_at_the_fermi_level_per_eV_per_atom_of_its_element": {"Zr 4d": 0.33, "Ti 3d": 0.55, "Ni 3d": 0.2, "Pd 4d": 0.099, "As 4s": 0.006, "As 4p": 0.072}}, "structure": {"cell": {"a": 6.458, "b": 3.791, "c": 7.25, "beta": 90.81}, "sites": [["Zr", "1a", 0, 0, 0], ["Zr", "1a", 0.4948, 0, 0.1479], ["Ti", "1b", 0.5485, 0.5, 0.5159], ["Ni", "1a", 0.4043, 0, 0.7616], ["Ni", "1a", 0.8999, 0, 0.3791], ["Ni", "1b", 0.1795, 0.5, 0.2685], ["Pd", "1b", 0.6682, 0.5, 0.886], ["As", "1a", 0.2633, 0, 0.461], ["As", "1a", 0.7895, 0, 0.6798], ["As", "1b", 0.2756, 0.5, 0.9284], ["As", "1b", 0.7968, 0.5, 0.2225]], "relaxed_in": "r²SCAN", "starting_structure": "a calculated one from the Open Quantum Materials Database"}, "ground_state": {"method": "r²SCAN", "program": "our DFT code", "energy_above_hull_meV_per_atom": 56, "magnetic_order": "none"}, "notes_on_the_results": {"notes": ["Within 1.5 eV of the Fermi level the density of states, per eV and atom and averaged over about 0.1 eV, is highest (1.09) at the lower end of that range. Within 1.5 eV of the Fermi level it is lowest (0.18) at −0.10 eV."]}, "run_times": {"this_property": ["Our DFT code, r²SCAN single point with density of states (11 atoms, 270 k-points, 1,530-point k-mesh for the density of states): 1.8 min on 16 vCPUs (Intel Xeon)."]}}